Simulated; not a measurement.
{"formula": "Ce3CuSnS7", "space_group": "P6_3", "property": "relaxed structure and formation energy", "method": {"name": "r²SCAN", "program": "dft", "known_error": "On compounds other than oxides and halides in our tests, it missed measured formation enthalpies by 0.06 eV per atom and volumes by 1.6% on average."}, "notes": ["The values with spin–orbit coupling rest on a further run, with no atom moved and the spins started along c. All the others leave it out.", "The hull is built from a list of measured and predicted phases of these elements, in the same method. Most of those were relaxed by a learned potential and then loosely by DFT, which in a few left the potential's cell as it was.", "In our tests the cohesive energies of 22 transition metals missed by 0.4 eV per atom on average, and a compound carries its elements' errors in proportion.", "A label such as S1 counts that element's sites, in the structure's order.", "The formation energy is relative to fcc Ce, fcc Cu, grey Sn and orthorhombic S₈.", "Our list of phases has no other structure of this formula, so none was compared.", "r²SCAN leaves the 4f electron of trivalent Ce at the Fermi level, which can make an insulator a metal. A partly filled 4f shell has several states in r²SCAN, and a calculation can end in one that is up to 0.1 eV per atom above the lowest.", "r²SCAN can choose the wrong magnetic order, or give one to a crystal that really has none.", "The moment on Ce is the spin alone, without the orbital moment, which opposes the spin and is usually larger."], "caution": "Some of these results are doubtful; see the notes after them.", "structure": {"cell": {"a": 10.198, "c": 6.165}, "sites": [["Ce", "6c", 0.1392, 0.3579, 0], ["Cu", "2a", 0, 0, 0.0661], ["Sn", "2b", "1/3", "2/3", 0.4273], ["S", "2b", "1/3", "2/3", 0.8114], ["S", "6c", 0.089, 0.5713, 0.261], ["S", "6c", 0.0998, 0.2509, 0.5462]], "relaxed_in": "r²SCAN", "before_relaxation": {"source": "a calculated one from the Materials Project", "space_group": "P6_3", "cell": {"a": 10.17, "c": 6.091}, "sites": [["Ce", "6c", 0.1352, 0.3582, 0], ["Cu", "2a", 0, 0, 0.0436], ["Sn", "2b", "1/3", "2/3", 0.4277], ["S", "2b", "1/3", "2/3", 0.8217], ["S", "6c", 0.0858, 0.5724, 0.2543], ["S", "6c", 0.0973, 0.2526, 0.5293]]}}, "values": {"formation_energy_eV_per_atom": -1.719, "energy_above_hull_meV_per_atom": 0, "cohesive_energy_eV_per_atom": 5.03, "band_gap_eV": 0.85, "gap_is_direct": true, "least_direct_gap_eV": 0.85, "density_g_per_cm3": 4.95, "volume_Å3_per_atom": 23.13, "magnetic_order": "ferromagnetic", "kind_of_order_is_decided_in_this_method": false, "net_moment_μB_per_formula_unit": 3.0, "formation_energy_with_spin_orbit_eV_per_atom": -1.715, "band_gap_with_spin_orbit_eV": 0.82, "dimensions_of_bonding": 3, "is_polar": true, "nearest_neighbours_Å": {"Cu–S": 2.23, "Sn–S": 2.37, "Ce–S": 2.82}, "neighbours": {"Ce": "8 S at 2.82 to 3.50 Å and 1 Cu at 3.21 Å [1 more S at 4.20 Å]", "Cu": "3 S at 2.23 Å, 2 Cu at 3.08 Å and 3 Ce at 3.21 Å [CuS₃ trigonal plane]", "Sn": "4 S (1 at 2.37 and 3 at 2.40 Å) [SnS₄ tetrahedron, angles 103 to 115°]", "S1": "1 Sn at 2.37 Å and 3 Ce at 2.99 Å", "S2": "1 Sn at 2.40 Å and 3 Ce (1 at 2.95, 1 at 3.03 and 1 at 3.13 Å)", "S3": "1 Cu at 2.23 Å and 4 Ce (3 at 2.82 to 2.96 and 1 at 3.50 Å)"}, "shortest_distances_of_other_pairs_Å": {"Ce–Sn": 3.81}, "lowest_mixture_of_other_formulas": [{"formula": "Ce3S5", "space_group": "Pnma", "share_of_atoms": 0.667, "formation_energy_eV_per_atom": -2.314, "structure_is_by_analogy": true}, {"formula": "Cu3SnS4", "space_group": "I-42m", "share_of_atoms": 0.222, "formation_energy_eV_per_atom": -0.435, "structure_is_from": "Alexandria"}, {"formula": "SnS", "space_group": "Pnma", "share_of_atoms": 0.111, "formation_energy_eV_per_atom": -0.488, "structure_is_from": "the Materials Project"}], "energy_above_that_mixture_meV_per_atom": -25}, "measured": ["Measured: density 5.059 g/cm³ (hexagonal, calculated from X-ray cell)."], "notes_on_the_results": {"notes": ["DFT reaches this structure both by itself and after a learned potential has taken the relaxation's first steps. No distortion of lower symmetry was looked for, except any that an order of spins or orbitals brings, so the crystal may be unstable against one.", "Through its 8 S, Ce shares faces with 2 Ce, edges with 4 Ce, 1 Cu and 1 Sn, and corners with 6 Ce, 2 Cu and 2 Sn. Through its 3 S, Cu shares edges with 3 Ce, and corners with 6 Ce. Through its 4 S, Sn shares edges with 3 Ce, and corners with 6 Ce.", "The relaxed crystal is itself among the listed phases, one from the Materials Project, and the Materials Project or the COD lists a sample in its space group.", "The magnetic order is undecided, since the lowest states are too close to rank with confidence.", "The band gap is direct, at a point near k = (0, 0, 0.33). Both edges of the gap belong to the majority spin. The valence bands are as high at Γ, to within 0.01 eV. Here k is in the reciprocal axes of the conventional cell.", "Beside the open 4f shell of trivalent Ce, the gap in r²SCAN usually opens at the 4f levels, and one of this size was typically a third of HSE06's in our tests."]}, "run_times": {"relaxation_and_ground_state": ["The learned potential PET-MAD, first guess at the structure, which DFT may not use (24 atoms): 24 s on 4 vCPUs (AMD EPYC).", "r²SCAN single point, 3 runs (24 atoms): from 2.4 min (45 k-points, light settings) to 20 min (36 k-points, spin-polarised) on 4 vCPUs (AMD EPYC), summing to 33 min.", "r²SCAN single point, 18 runs (spin-polarised): from 4.8 min (48 atoms, 3×3×3 k-mesh, light settings) to 59 min (24 atoms, 45 k-points, light settings) on 16 vCPUs (AMD EPYC), summing to 6.0 h.", "r²SCAN single point, 2 runs (48 atoms, spin-polarised): 63 min (45 k-points) and 89 min (48 k-points) on 32 vCPUs (AMD EPYC).", "r²SCAN relaxation, with its SCF unconverged, 3 runs (24 atoms, spin-polarised): from 3.8 min (36 k-points) to 27 min (96 k-points, 5 steps) on 16 vCPUs (AMD EPYC), summing to 35 min.", "r²SCAN relaxation, 3 runs (24 atoms, spin-polarised): from 17 min (45 k-points, 2 steps) to 69 min (96 k-points, 18 steps) on 16 vCPUs (AMD EPYC), summing to 1.8 h.", "r²SCAN single point, with its SCF unconverged, 2 runs (spin-polarised): 6.8 min (24 atoms, 45 k-points, light settings) and 56 min (48 atoms, 48 k-points) on 16 vCPUs (AMD EPYC).", "r²SCAN single point with band energies, 3 runs (24 atoms, spin-polarised): from 9.5 min (36 k-points, bands at 14 k-points) to 17 min (96 k-points, bands at 58 k-points) on 16 vCPUs (AMD EPYC), summing to 43 min.", "r²SCAN+SOC single point with band energies (24 atoms, 36 k-points, bands at 14 k-points): 62 min on 16 vCPUs (AMD EPYC).", "Together these used 261 vCPU-hours."]}}